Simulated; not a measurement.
{"formula": "Ba2CaPd2", "space_group": "Immm", "property": "relaxed structure and formation energy", "method": {"name": "r²SCAN", "program": "dft", "known_error": "On alloys and other crystals with few anions or none in our tests, it missed measured formation enthalpies by 0.05 eV per atom and volumes by 1.5% on average. Its competing phases and elements may have used any of our builds. Put on one zero, their energies agreed within 0.13 meV per atom in nine of ten, but about one magnetic run in fifty ended in another state."}, "notes": ["A learned potential took the relaxation's first steps, and DFT finished it. No distortion of lower symmetry was looked for, except any that an order of spins or orbitals brings, so the crystal may be unstable against one.", "The hull is built from a list of measured and predicted phases of these elements, in the same method. Most of those were relaxed by a learned potential and then loosely by DFT, which in a few left the potential's cell as it was.", "In our tests the cohesive energies of 22 transition metals missed by 0.4 eV per atom on average, and a compound carries its elements' errors in proportion.", "The states at the Fermi level are averaged over about 0.1 eV.", "The formation energy is relative to bcc Ba, fcc Ca and fcc Pd (ferromagnetic in r²SCAN, unlike the real metal; the moments lower that metal by about 10 meV per Pd atom).", "Our list of phases has no other structure of this formula, so none was compared."], "caution": "Some of these results are doubtful; see the notes after them.", "structure": {"cell": {"a": 4.304, "b": 7.126, "c": 10.657}, "sites": [["Ba", "4i", 0, 0, 0.3127], ["Ca", "2b", 0, 0.5, 0.5], ["Pd", "4g", 0, 0.2972, 0]], "relaxed_in": "r²SCAN", "before_relaxation": {"source": "a calculated one from the Alexandria database", "space_group": "Immm", "cell": {"a": 4.394, "b": 7.091, "c": 10.574}, "sites": [["Ba", "4i", 0, 0, 0.3087], ["Ca", "2b", 0, 0.5, 0.5], ["Pd", "4g", 0, 0.2928, 0]]}}, "values": {"formation_energy_eV_per_atom": -0.477, "energy_above_hull_meV_per_atom": 73, "cohesive_energy_eV_per_atom": 3.35, "band_gap_eV": 0.0, "states_at_fermi_level_per_eV_per_atom": 0.57, "unenhanced_sommerfeld_coefficient_mJ_per_K2_per_mol_of_atoms": 1.33, "density_g_per_cm3": 5.36, "volume_Å3_per_atom": 32.68, "magnetic_order": "none", "dimensions_of_bonding": 3, "is_polar": false, "nearest_neighbours_Å": {"Pd–Pd": 2.89, "Ca–Pd": 3.02, "Ba–Pd": 3.27}, "neighbours": {"Ba": "6 Pd (4 at 3.27 and 2 at 3.95 Å) and 4 Ca (2 at 3.97 and 2 at 4.08 Å)", "Ca": "4 Pd at 3.02 Å and 8 Ba (4 at 3.97 and 4 at 4.08 Å)", "Pd": "1 Pd at 2.89 Å, 2 Ca at 3.02 Å and 6 Ba (4 at 3.27 and 2 at 3.95 Å)"}, "shortest_distances_of_other_pairs_Å": {"Ba–Ba": 3.99}, "lowest_mixture_of_other_formulas": [{"formula": "Ba2Ca3Pd4", "space_group": "P2_1/c", "share_of_atoms": 0.6, "formation_energy_eV_per_atom": -0.614, "structure_is_from": "Alexandria"}, {"formula": "Ba2Pd", "space_group": "R3m", "share_of_atoms": 0.4, "formation_energy_eV_per_atom": -0.452, "structure_is_from": "OQMD"}], "energy_above_that_mixture_meV_per_atom": 73}, "notes_on_the_results": {"notes": ["In a separate calculation of its elastic constants at 0 K, a strain lowered the structure's energy, so it came out mechanically unstable. These values are for it undistorted.", "No lower state came from starting with parallel or opposed spins."]}, "run_times": {"relaxation_and_ground_state": ["The learned potential PET-MAD, first guess at the structure, which DFT may not use (5 atoms): 9 s on 4 vCPUs (Intel Xeon).", "r²SCAN single point, 9 runs: from 7 s (5 atoms, 256 k-points, light settings) to 39 s (5 atoms, 256 k-points, spin-polarised, light settings) on 4 vCPUs (AMD EPYC), summing to 3.1 min.", "r²SCAN single point, 2 runs (10 atoms, 128 k-points, spin-polarised, light settings): 13 to 15 s each on 16 vCPUs (AMD EPYC).", "r²SCAN relaxation (5 atoms, 288 k-points, 6 steps): 24 s on 4 vCPUs (AMD EPYC).", "r²SCAN single point with band energies (5 atoms, 288 k-points, bands at 228 k-points): 28 s on 4 vCPUs (AMD EPYC).", "Together these used 24 vCPU-minutes."]}}